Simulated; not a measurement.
{"formula": "KAl3Si3O10(OH)2", "space_group": "Cc", "property": "effective masses", "method": {"name": "r²SCAN without spin–orbit coupling or phonons, as the bare bands' conductivity masses, averaged over each edge's carriers at 300 K", "program": "The DFT code and BoltzTraP2 26.3.1", "known_error": "We have no test on bands as narrow as its holes', whose masses depend strongly on the functional, and whose real carriers often hop as small polarons, while in our tests the electrons' masses of 12 semiconductors were 8% off HSE06's."}, "notes": ["A carrier's mass is the harmonic mean over directions.", "The distance to the next band is the least at one k-point, among the states within 0.1 eV of the edge.", "Values are capped at 50 mₑ. A heavier mass is only rough, and the interpolation's noise can make it far too light.", "Coordinates of k are in the reciprocal axes of the conventional cell.", "The remaining notes are on the crystal's structure and ground state.", "The gap in r²SCAN is typically 20 to 30% too narrow, by our tests."], "structure": {"cell": {"a": 5.175, "b": 8.994, "c": 20.257, "beta": 96.06}, "sites": [["K", "4a", 0.0009, 0.096, -0.0022], ["Al", "4a", 0.033, 0.4238, 0.1099], ["Al", "4a", 0.2483, 0.4164, 0.7411], ["Al", "4a", 0.2502, 0.0806, 0.7409], ["H", "4a", 0.1026, 0.1335, 0.1653], ["H", "4a", 0.3617, 0.3442, 0.291], ["Si", "4a", 0.0471, 0.2479, 0.608], ["Si", "4a", 0.4446, 0.2585, 0.8774], ["Si", "4a", 0.4582, 0.071, 0.3776], ["O", "4a", 0.0353, 0.4461, 0.1956], ["O", "4a", 0.0395, 0.0613, 0.1948], ["O", "4a", 0.113, 0.4069, 0.5766], ["O", "4a", 0.1229, 0.2489, 0.6898], ["O", "4a", 0.2193, 0.1231, 0.5757], ["O", "4a", 0.2278, 0.1725, 0.4024], ["O", "4a", 0.2293, 0.3563, 0.9114], ["O", "4a", 0.239, 0.281, 0.0913], ["O", "4a", 0.3835, 0.2519, 0.798], ["O", "4a", 0.4387, 0.0934, 0.9102], ["O", "4a", 0.4549, 0.0623, 0.2987], ["O", "4a", 0.4571, 0.4366, 0.2934]], "relaxed_in": "r²SCAN", "starting_structure": "a calculated one from the Materials Project"}, "values": {"electron_mass_mₑ": 0.5, "electron_masses_by_direction_mₑ": {"along b": 0.47, "at 7° from a": 0.48, "at 7° from the normal to the ab plane": 0.54}, "electron_density_of_states_mass_mₑ": 0.49, "effective_density_of_conduction_states_at_300_K_per_cm3": 8.6e+18, "conduction_bottom_at": "Γ", "distance_to_the_next_conduction_band_eV": 0.16, "hole_mass_mₑ": 20, "hole_masses_by_direction_mₑ": {"along a": 8.5, "along b": 29, "normal to the ab plane": "over 50"}, "hole_density_of_states_mass_mₑ": 21, "effective_density_of_valence_states_at_300_K_per_cm3": 2.5e+21, "valence_top_at": "zone-boundary point k = (0, 1, 0)", "distance_to_the_next_valence_band_eV": 0.0}, "ground_state": {"method": "r²SCAN", "program": "dft", "energy_above_hull_meV_per_atom": 8, "magnetic_order": "none"}, "notes_on_the_results": {"notes": ["Holes, whose edge lies at the zone-boundary point k = (0, 1, 0): 8.51 mₑ along a, 28.8 along b and 1900 normal to the ab plane, with a harmonic mean of 19.6. Their density-of-states mass, with all bands and valleys, is 21.4 mₑ. At the edge's own wavevector, the next band lies 0.01 eV lower. Among the states within 0.1 eV of the edge, that vertical distance falls to zero."]}, "run_times": {"this_property": ["r²SCAN single point with band energies, 6 runs (42 atoms, 24 k-points): from 24 s (bands at 73 k-points) to 2.6 min (bands at 320 k-points) on 16 vCPUs (Intel Xeon), summing to 9.1 min.", "BoltzTraP2, band interpolation and Boltzmann transport (42 atoms, 8 bands, 416 irreducible k-points): 17 s on 4 vCPUs (AMD EPYC).", "Together these used 2.4 vCPU-hours."]}}